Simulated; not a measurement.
{"formula": "CrP4O12", "space_group": "P-1", "property": "Bader charges", "method": {"name": "r²SCAN+U (U = 1 eV on Cr), with Bader's analysis of the density", "program": "our DFT code", "known_error": "In our tests on over 100 crystals, our DFT code's and VASP's mean charges of an element differed by 0.01 e in the median, and by about 0.3 e at most, in perchlorates, where our DFT code's match a calculation with all the electrons."}, "notes": ["Sites are numbered by element in the order of the structure's list, and are given only where an element's atoms differ by 0.05 e or more.", "A Bader charge is not an oxidation state: in a salt it's usually smaller, and in an alloy it also counts how the atoms share the space.", "Our own script averages the atoms' charges, and gives any maximum of the density on a bond between two like atoms of a non-metal or metalloid to those atoms.", "The remaining notes are on the crystal's structure and ground state.", "In our tests on oxides, the gap in r²SCAN with a U missed measured ones by 0.5 eV on average, and was about as often too wide as too narrow.", "r²SCAN+U can choose the wrong magnetic order, or give one to a crystal that really has none.", "With a U, an order of the d orbitals can distort a crystal far more than it really does."], "caution": "The crystal's structure or ground state is in some doubt; see the notes after the results.", "values": {"mean_charges_e": {"Cr": 2.11, "P": 3.87, "O": -1.47}, "charges_of_unlike_sites_e": {"Cr1": 2.03, "Cr2": 2.18, "P1": 3.87, "P2": 3.83, "P3": 3.89, "P4": 3.88, "O1": -1.35, "O2": -1.47, "O3": -1.59, "O4": -1.14, "O5": -1.48, "O6": -1.44, "O7": -1.46, "O8": -1.49, "O9": -1.58, "O10": -1.58, "O11": -1.58, "O12": -1.42}, "mean_basin_volumes_Å3": {"Cr": 7.2, "P": 2.9, "O": 16.0}}, "structure": {"cell": {"a": 5.157, "b": 8.868, "c": 10.716, "alpha": 69.63, "beta": 83.79, "gamma": 81.5}, "sites": [["Cr", "1a", 0, 0, 0], ["Cr", "1g", 0, 0.5, 0.5], ["P", "2i", 0.111, 0.2847, 0.0962], ["P", "2i", 0.228, 0.6167, 0.7045], ["P", "2i", 0.4571, 0.7305, 0.4385], ["P", "2i", 0.4653, 0.9877, 0.1842], ["O", "2i", 0.0061, 0.5702, 0.645], ["O", "2i", 0.0178, 0.2185, 0.0017], ["O", "2i", 0.0928, 0.7411, 0.7762], ["O", "2i", 0.185, 0.4555, 0.0479], ["O", "2i", 0.2442, 0.0351, 0.8389], ["O", "2i", 0.2518, 0.3149, 0.576], ["O", "2i", 0.2852, 0.6246, 0.4121], ["O", "2i", 0.3019, 0.9219, 0.1133], ["O", "2i", 0.3685, 0.1738, 0.1633], ["O", "2i", 0.3715, 0.7489, 0.5795], ["O", "2i", 0.3983, 0.9117, 0.3425], ["O", "2i", 0.41, 0.485, 0.7828]], "relaxed_in": "r²SCAN+U (U = 1 eV on Cr)", "starting_structure": "a calculated one from the Alexandria database"}, "ground_state": {"method": "r²SCAN+U", "program": "our DFT code", "energy_above_hull_meV_per_atom": 73, "magnetic_order": "ferromagnetic", "kind_of_order_is_decided_in_this_method": false}, "notes_on_the_results": {"notes": ["The basins leave out 7% of the cell, where the density is under 0.001 electrons per bohr³.", "The remaining notes are on the crystal's structure and ground state.", "The crystal's relaxation moved far from the starting structure.", "The crystal's relaxation began in space group C2/m with 34 atoms in the primitive cell, and didn't keep that symmetry.", "The magnetic order is undecided, since an order that lay near or below parallel spins in rougher runs has no final run on this structure."]}, "run_times": {"this_property": ["Our DFT code, r²SCAN+U single point with Bader charges (34 atoms, 96 k-points, spin-polarised): 91 s on 16 vCPUs (AMD EPYC)."]}}